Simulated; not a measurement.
{"formula": "Fe2Ir9Cu", "space_group": "P4/mmm", "property": "altermagnetism and spin splitting", "method": {"name": "r²SCAN", "program": "dft", "known_error": "Its classing of a given order agreed with a second analysis for all 137 antiferromagnets in our tests, so it is as sure as the calculated order and structure."}, "notes": ["The values leave out spin–orbit coupling.", "The remaining notes are on the crystal's structure and ground state.", "r²SCAN puts the magnetic metals Cr, Fe and Co too low in energy beside many of their compounds, so one that has been made can seem unstable, most of all where that element is among its competing phases.", "r²SCAN can give a metal moments that are too large, or that the real one lacks, and can choose the wrong order."], "values": {"is_altermagnet": false, "largest_spin_moment_within_a_sphere_μB": 3.2}, "structure": {"cell": {"a": 3.803, "c": 11.416}, "sites": [["Fe", "2g", 0, 0, 0.3306], ["Ir", "1c", 0.5, 0.5, 0], ["Ir", "2e", 0, 0.5, 0.5], ["Ir", "2h", 0.5, 0.5, 0.3341], ["Ir", "4i", 0, 0.5, 0.1678], ["Cu", "1a", 0, 0, 0]], "relaxed_in": "r²SCAN", "starting_structure": "a calculated one from the Alexandria database"}, "ground_state": {"method": "r²SCAN", "program": "dft", "energy_above_hull_meV_per_atom": 88, "magnetic_order": "antiferromagnetic"}, "notes_on_the_results": {"notes": ["In the calculated order, spins are opposed in half of the Fe–Fe pairs at 3.80 Å and in none at 3.87 Å. The real crystal's pattern can be another.", "It isn't an altermagnet, since a translation takes one spin's atoms to the other's, which makes the two spins' bands the same at every k-point. None of the orders that were searched is one."]}}